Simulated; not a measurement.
{"material": "amorphous La₆₁Hf₂₀Sr₁₉ oxide", "family": "amorphous high-κ oxides", "design": {"base": "La", "second": "Hf", "second_percent": 20, "third": "Sr", "third_percent": 19, "fourth": null, "fourth_percent": 0, "nitrogen": 0}, "nominal_atomic_percent": {"Hf": 7.98, "La": 24.35, "O": 60.08, "Sr": 7.58}, "method": "One cell of this glass, which learned potentials quenched from the melt and DFT then relaxed. One cell's values scatter about the glass's. Springs kept the hot anions from pairing. So fast a quench leaves more disorder than a real glass has, and the composition may really crystallise or unmix. VASP then calculated the cells in r²SCAN+rVV10 at one k-point, without spin. A cell counts as relaxed if no force is over 0.15 eV/Å. A learned potential proposes how the ions follow a strain or a field, and directions in which it slides are pinned. That can leave one cell's modulus a fifth too high. The moduli are Voigt's averages, an upper bound. Neighbours are counted within 1.32 times the cation's usual distance to its three nearest anions, and their means are over the cations. The mean bond length averages each kind of bond's median. The formation energy is from the elements' crystals and molecules, whose runs had their own cutoff and k-meshes, with no correction. The electrons' responses are plain r²SCAN's. The spectrum is of independent electrons on a finer mesh, with the empty bands raised by HSE06's shift. Tauc's line is fitted where α is 30,000 to 200,000 per cm, and no gap is given where it ends well below the cells' lowest transitions. The index is at 633 nm, from ε∞ in a finite field, with that spectrum's dispersion.", "check_against_measurements": {"summary": "Against measurements on dense films and bulk glasses of oxides and oxynitrides, this method's mean error, and its root-mean-square error in a change, were: density 1% low and 5% (45 cases); Young's modulus 18% low and 21% (29 cases); index 1% high and 3% (34 cases); dielectric constant κ 3% low and 37% (76 cases); Tauc gap 13% low and 23% (31 cases, and 1 with no value). Over amorphous materials of all sorts, they were 1% high and 2% for 50 bond lengths, and 1% high and 13% for 53 coordination numbers. No formation energy or thermal conductivity was compared.", "properties": {"density": {"bar": "met", "least_change_taken_as_resolved": "12%"}, "Young's modulus": {"bar": "missed, with an error in a change of 21% (23% among films), against a bar of 11% and 64% for predicting no change", "least_change_taken_as_resolved": "26%"}, "refractive index": {"bar": "missed, with an error in a change of 4.1% among films, against a bar of 3.5% and 19% for predicting no change", "least_change_taken_as_resolved": "7%"}, "dielectric constant κ": {"bar": "missed, with an error in a change of 37% (45% among films), against a bar of 15% and 90% for predicting no change", "least_change_taken_as_resolved": "57%"}, "Tauc gap": {"bar": "missed, with an error in a change of 23%, against a bar of 9% and 39% for predicting no change", "least_change_taken_as_resolved": "26%"}, "mean bond length": {"bar": "missed, with an error in a change of 2.7% among films, against a bar of 2% and 22% for predicting no change", "least_change_taken_as_resolved": "4%"}, "mean coordination number": {"bar": "missed, with an error in a change of 13% (15% among films), against a bar of 10% and 69% for predicting no change", "least_change_taken_as_resolved": "17%"}}}, "known_limit": "In the comparison with measurements, five of nine films with much La or Zr had a calculated κ of 1.6 to 1.8 times the measured one, though two of LaLuO₃ had a third too little. So a rise in κ that comes from adding either may not be real.", "atoms_in_the_cell": {"Hf": 8, "La": 24, "O": 59, "Sr": 7}, "density_g_per_cm3": 6.571, "youngs_modulus_gpa": 76.281, "mean_coordination": 6.205, "mean_bond_length_angstrom": 2.408, "formation_energy_ev_per_atom": -3.579, "static_dielectric_constant": 23.806, "refractive_index": 2.044, "tauc_gap_ev": 4.94, "bulk_modulus_gpa": 77.911, "shear_modulus_gpa": 28.531, "electronic_dielectric_constant": 4.045, "hse06_gap_between_levels_at_gamma_ev": 4.711, "failures": [], "structure_from_the_learned_potential": {"cubic_cell_side_angstrom": 11.701, "positions_angstrom": {"Hf": [[6.606, 3.912, 11.438], [10.091, 2.165, 4.606], [1.854, 6.062, 7.969], [7.307, 3.271, 5.477], [2.285, 7.446, 4.53], [0.419, 9.098, 7.131], [8.558, 9.412, 1.881], [9.608, 3.083, 10.602]], "La": [[1.353, 3.591, 5.177], [7.903, 7.016, 11.507], [5.057, 9.776, 2.816], [4.046, 1.059, 0.019], [10.017, 4.83, 7.72], [9.386, 4.745, 2.444], [2.416, 0.159, 5.612], [8.806, 8.936, 8.351], [7.55, 7.581, 5.33], [10.782, 10.741, 4.285], [6.994, 11.355, 5.26], [10.725, 10.488, 10.996], [4.185, 2.28, 8.025], [8.194, 1.276, 1.704], [10.364, 0.564, 7.793], [10.873, 7.456, 3.321], [3.605, 4.706, 10.735], [4.565, 5.263, 5.92], [5.335, 5.932, 2.342], [6.534, 5.926, 8.682], [1.703, 4.981, 2.066], [4.575, 2.295, 3.442], [3.244, 8.16, 11.342], [1.047, 2.494, 9.95]], "O": [[3.3, 2.515, 10.123], [9.883, 2.997, 0.93], [1.133, 9.043, 11.341], [9.729, 8.428, 10.593], [2.126, 6.395, 9.917], [6.619, 4.453, 6.86], [7.039, 8.103, 9.616], [0.914, 6.087, 4.161], [6.723, 8.901, 1.094], [5.871, 4.089, 4.205], [2.791, 7.121, 6.493], [11.369, 6.011, 1.556], [8.698, 11.199, 8.967], [10.703, 9.64, 2.155], [4.046, 10.346, 0.755], [1.746, 0.563, 11.66], [0.706, 4.617, 7.255], [5.694, 7.007, 6.766], [8.689, 10.958, 0.607], [4.069, 9.109, 9.542], [2.428, 2.864, 3.005], [8.981, 7.466, 1.802], [8.265, 2.754, 3.651], [5.717, 5.863, 11.155], [10.394, 9.885, 6.524], [8.303, 4.805, 10.422], [4.532, 10.876, 5.081], [0.054, 1.663, 5.734], [11.03, 4.35, 9.924], [9.223, 6.285, 4.345], [8.248, 9.806, 3.79], [1.212, 11.547, 3.688], [0.193, 7.335, 8.035], [3.468, 5.79, 3.94], [2.188, 10.03, 7.064], [10.159, 0.877, 2.99], [7.344, 4.966, 1.388], [2.906, 8.601, 3.033], [5.03, 0.424, 9.718], [1.609, 3.749, 0.137], [5.08, 3.165, 0.949], [0.658, 8.679, 5.052], [11.661, 10.355, 8.774], [8.568, 6.654, 7.576], [6.047, 0.454, 2.782], [3.486, 2.555, 5.617], [2.159, 1.206, 7.982], [10.782, 1.322, 10.432], [7.707, 2.201, 11.219], [3.482, 4.76, 8.054], [9.278, 3.537, 5.917], [5.756, 3.615, 9.618], [5.845, 7.653, 3.734], [9.195, 0.591, 5.635], [3.398, 6.135, 0.994], [6.463, 1.704, 6.337], [7.084, 9.565, 6.627], [11.287, 3.48, 3.589], [9.261, 2.636, 8.585]], "Sr": [[2.328, 10.866, 9.41], [0.408, 1.869, 1.761], [11.57, 6.785, 10.877], [7.177, 1.446, 8.928], [4.588, 9.087, 7.171], [6.118, 10.076, 10.644], [1.638, 10.268, 1.721]]}}, "structure_relaxed_by_dft": {"cubic_cell_side_angstrom": 11.689, "positions_angstrom": {"Hf": [[6.604, 3.913, 11.413], [10.071, 2.159, 4.583], [1.835, 6.05, 7.95], [7.308, 3.281, 5.479], [2.294, 7.425, 4.518], [0.424, 9.079, 7.125], [8.565, 9.383, 1.885], [9.606, 3.083, 10.595]], "La": [[1.343, 3.554, 5.183], [7.895, 7.014, 11.504], [5.059, 9.749, 2.817], [4.024, 1.066, 0.004], [9.995, 4.842, 7.708], [9.376, 4.747, 2.453], [2.433, 0.145, 5.607], [8.814, 8.941, 8.362], [7.53, 7.548, 5.35], [10.782, 10.742, 4.275], [6.991, 11.346, 5.264], [10.702, 10.514, 10.985], [4.193, 2.281, 8.01], [8.153, 1.279, 1.693], [10.385, 0.566, 7.756], [10.865, 7.437, 3.344], [3.594, 4.704, 10.718], [4.559, 5.254, 5.908], [5.334, 5.924, 2.329], [6.523, 5.956, 8.674], [1.689, 4.959, 2.058], [4.578, 2.3, 3.43], [3.243, 8.16, 11.34], [1.042, 2.49, 9.892]], "O": [[3.299, 2.513, 10.097], [9.864, 3.017, 0.936], [1.132, 9.043, 11.325], [9.71, 8.439, 10.617], [2.134, 6.409, 9.886], [6.643, 4.49, 6.843], [7.026, 8.121, 9.619], [0.909, 6.076, 4.155], [6.708, 8.851, 1.111], [5.879, 4.105, 4.199], [2.771, 7.098, 6.478], [11.365, 6.015, 1.556], [8.737, 11.201, 8.99], [10.679, 9.622, 2.147], [4.049, 10.35, 0.768], [1.734, 0.543, 11.633], [0.681, 4.601, 7.229], [5.656, 7.007, 6.791], [8.628, 10.941, 0.606], [4.086, 9.11, 9.551], [2.428, 2.824, 2.982], [8.958, 7.43, 1.829], [8.25, 2.745, 3.648], [5.706, 5.856, 11.155], [10.399, 9.894, 6.51], [8.3, 4.809, 10.409], [4.542, 10.878, 5.064], [0.043, 1.609, 5.703], [11.026, 4.345, 9.899], [9.222, 6.274, 4.395], [8.229, 9.791, 3.78], [1.234, 11.527, 3.687], [0.164, 7.314, 8.018], [3.449, 5.769, 3.927], [2.195, 10.006, 7.068], [10.136, 0.873, 2.968], [7.334, 4.939, 1.388], [2.915, 8.588, 3.022], [5.022, 0.422, 9.683], [1.604, 3.738, 0.114], [5.072, 3.179, 0.934], [0.667, 8.668, 5.042], [11.651, 10.338, 8.761], [8.559, 6.674, 7.579], [6.05, 0.45, 2.768], [3.492, 2.569, 5.608], [2.134, 1.206, 7.96], [10.782, 1.337, 10.469], [7.699, 2.197, 11.193], [3.438, 4.735, 8.025], [9.281, 3.525, 5.912], [5.748, 3.621, 9.597], [5.816, 7.621, 3.769], [9.177, 0.593, 5.627], [3.38, 6.134, 0.988], [6.442, 1.717, 6.337], [7.091, 9.558, 6.632], [11.276, 3.471, 3.578], [9.27, 2.618, 8.58]], "Sr": [[2.33, 10.844, 9.409], [0.397, 1.864, 1.722], [11.564, 6.796, 10.869], [7.19, 1.427, 8.91], [4.608, 9.093, 7.185], [6.133, 10.089, 10.677], [1.64, 10.25, 1.716]]}}, "run_times": ["melt and quench on the learned potential PET-MAD-S 1.6 (with VASP's single points, to correct its pressure), 6 runs (98 to 100 atoms): 9,315 to 23,705 s each on 4 vCPUs (AMD EPYC).", "r²SCAN+rVV10 relaxation in VASP, 6 runs (98 to 100 atoms): 847 to 4,164 s each on 16 vCPUs (AMD EPYC, Intel Xeon).", "r²SCAN response to a field in VASP, 4 runs (98 to 100 atoms): 1,720 to 3,802 s each on 16 vCPUs (AMD EPYC, Intel Xeon).", "r²SCAN+rVV10 force constants in VASP, 4 runs (98 to 100 atoms): 1,375 to 3,470 s each on 16 vCPUs (AMD EPYC, Intel Xeon).", "r²SCAN+rVV10 elastic constants in VASP, 6 runs (98 to 100 atoms): 2,058 to 4,264 s each on 16 vCPUs (AMD EPYC, Intel Xeon).", "HSE06 levels in VASP, 4 runs (98 to 100 atoms): 380 to 560 s each on 16 vCPUs (AMD EPYC, Intel Xeon).", "r²SCAN optical spectrum in VASP, 4 runs (98 to 100 atoms): 1,429 to 2,202 s each on 16 vCPUs (AMD EPYC, Intel Xeon)."]}